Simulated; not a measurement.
{"formula": "FeScO3", "space_group": "P6_3cm", "property": "refractive index and optical absorption", "method": {"name": "r²SCAN+U by independent particles, moved to HSE06's gap, without excitons, local fields, phonons or spin–orbit coupling", "program": "dft", "known_error": "We have no test on magnets, and in our tests on 54 other crystals with direct gaps over 1.2 eV, it missed the refractive index measured below the gap by 3% on average."}, "notes": ["In a magnet one shift for all transitions is crude, and those within an ion's own shell, which colour many such crystals, are missing. Its magnetic order, with its orbitals, has less symmetry than the given structure, and so adds to any difference between polarisations. Domains, or warmth, would average that part out.", "The onsets share the error of HSE06's gap. In our tests on 44 magnetic insulators of 3d metals, HSE06 missed the measured gap, mostly an edge of absorption, by 0.7 eV on average, and was usually too wide.", "The remaining notes are on the crystal's structure and ground state.", "A non-collinear magnetic order, of which none was calculated, may be lower.", "In our tests on oxides, the gap in r²SCAN with a U missed measured ones by 0.5 eV on average, and was about as often too wide as too narrow.", "r²SCAN+U can choose the wrong magnetic order, or give one to a crystal that really has none."], "caution": "Some of these results are doubtful; see the notes after them.", "structure": {"cell": {"a": 5.763, "c": 11.605}, "sites": [["Fe", "6c", 0.3338, 0, 0], ["Sc", "2a", 0, 0, 0.2264], ["Sc", "4b", "1/3", "2/3", 0.2657], ["O", "2a", 0, 0, 0.027], ["O", "4b", "1/3", "2/3", 0.4785], ["O", "6c", 0.306, 0, 0.8307], ["O", "6c", 0.3617, 0, 0.1668]], "relaxed_in": "r²SCAN+U (U = 2.5 eV on Fe)", "starting_structure": "a calculated one from the Materials Project"}, "values": {"refractive_index_at_long_wavelengths": 2.14, "electronic_permittivity": 4.6, "refractive_index_at_589_nm": 2.23, "refractive_index_at_589_nm_by_polarisation": {"across c": 2.22, "along c": 2.25}, "birefringence_at_long_wavelengths": 0.066, "birefringence_at_589_nm": 0.091, "abbe_number": 15, "onset_of_direct_absorption_at_1_per_μm_eV": 3.05, "onset_above_band_gap_eV": 0.02, "onset_of_direct_absorption_at_10_per_μm_eV": 4.35, "direct_absorption_at_589_nm_per_μm": 0, "efficiency_of_an_ideal_solar_cell_0.5_μm_thick_by_direct_absorption_percent": 4.0}, "ground_state": {"method": "r²SCAN+U", "program": "dft", "energy_above_hull_meV_per_atom": 23, "magnetic_order": "antiferromagnetic"}, "notes_on_the_results": {"notes": ["Every transition is moved up by 1.06 eV, which makes the least direct gap 3.04 eV, as in HSE06. That is also its band gap, to within 0.02 eV.", "The transition across r²SCAN+U's least direct gap is forbidden or nearly so: its Kane energy 2|p|²/m is under 0.01 eV. The first transition at that point whose mean Kane energy is 1 eV or more lies 2.70 eV higher.", "Some polarisation reaches 1 per μm at 3.04 eV, and at 3.31 eV all of them do, a spread of 0.27 eV. By axis, it is first reached at 3.05 eV across c and 3.31 eV along c.", "Up to 10 eV, the mean ε₂, smoothed by 0.1 eV, has 6 peaks, of which the lowest in energy and the most prominent are 1.0 at 3.2 eV, 4.9 at 6.7 eV, 5.6 at 8.2 eV and 6.0 at 9.8 eV.", "Sunlight (AM1.5G) offers 1.7 mA/cm² above the band gap of 3.03 eV, of which a film 500 nm thick on a mirror, with no reflection at its front, absorbs 1.6. With only the radiative loss of a perfect absorber with that gap, a film's efficiency would be 4.0%.", "The order of its spins splits polarisations that the given structure makes alike, so the spread of the onsets is unsure, and the birefringence may owe something to that order.", "The remaining notes are on the crystal's structure and ground state.", "In rougher runs, whose k-points may differ, another magnetic order lies only 0.3 meV per Fe below the one that is given, and has a gap in r²SCAN+U that is about 0.4 eV narrower.", "In its magnetic order, a distortion shifts atoms by up to 0.02 Å, which is averaged out in the structure that is given."]}, "run_times": {"this_property": ["HSE06 single point with band energies (60 atoms, 8 k-points, bands at 8 k-points, spin-polarised): 4.2 min on 32 vCPUs (AMD EPYC).", "r²SCAN+U single point with independent-particle optics (60 atoms, 96 k-points, 545 bands, k·p interpolation between the k-points, spin-polarised): 15 min on 16 vCPUs (Intel Xeon).", "r²SCAN+U single point with independent-particle optics (60 atoms, 96 k-points, 1 k-point for the optics, 200 empty bands, spin-polarised): 17 min on 16 vCPUs (Intel Xeon).", "Together these used 11 vCPU-hours."]}}